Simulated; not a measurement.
{"formula": "RhRuTe6", "space_group": "P-1", "property": "orbital make-up of the electronic states", "method": {"name": "r²SCAN+rVV10, with Löwdin's projections of the states", "program": "our DFT code", "known_error": "In our tests on 61 crystals, our DFT code and VASP agreed within 0.05 eV on a centre and 1 point on a share nine times in ten, but another choice of orbitals often changes a share by 10 to 60% of itself, and typically moves a centre by 0.1 eV, or by 0.3 for an early metal's d and 0.7 for a metal's p."}, "notes": ["Our DFT code projects the states on free atoms' orbitals, made orthogonal by Löwdin's method, and our own script averages over energy, so counts and shares are approximate.", "A shell's centre is the mean energy of the middle 80% of its filled states, over all its element's atoms, and its marks are the means around their 10% and 90% points. Its count includes its share of the bonds, so a formally empty shell has one too.", "Energies are from the Fermi level, and states are counted down to −12 eV, or −17 for Te 5s and Te 5p. A shell may have gaps between its marks, so its centre is a mean and needn't be a level. Weight in a distant band can pull a mark far out, and the centre too.", "Densities of states are of both spins, and are converged to about 5%, except beside narrow peaks and in dips. Those at the Fermi level are averaged over about 0.1 eV, so beside a steep edge they take in its tail.", "The rest of the states lies in shells that aren't named, such as most elements' outer s, or in no orbital, as between the atoms. Most metals' empty p shells aren't projected on, so their neighbours' counts and shares take in part of that weight.", "These states are calculated without spin–orbit coupling, which would split Te 5p."], "structure": {"cell": {"a": 6.462, "b": 6.536, "c": 6.567, "alpha": 118.4, "beta": 119.27, "gamma": 91.1}, "sites": [["Rh", "1a", 0, 0, 0], ["Ru", "1e", 0.5, 0.5, 0], ["Te", "2i", 0.0613, 0.564, 0.8467], ["Te", "2i", 0.2304, 0.0762, 0.5049], ["Te", "2i", 0.4515, 0.2234, 0.1733]], "relaxed_in": "r²SCAN+rVV10", "starting_structure": "a calculated one from the Alexandria database"}, "values": {"filled_shells": {"Rh 4d": {"electrons_per_atom": 8.3, "centre_eV": -3.03, "lower_mark_eV": -5.1, "upper_mark_eV": -1.4}, "Ru 4d": {"electrons_per_atom": 7.5, "centre_eV": -2.41, "lower_mark_eV": -5.0, "upper_mark_eV": -0.8}, "Te 5s": {"electrons_per_atom": 1.9, "centre_eV": -11.61, "lower_mark_eV": -13.1, "upper_mark_eV": -7.3}, "Te 5p": {"electrons_per_atom": 4.0, "centre_eV": -3.4, "lower_mark_eV": -6.1, "upper_mark_eV": -0.8}}, "states_at_the_fermi_level_per_eV_per_atom": 0.47, "mean_states_per_eV_per_atom_in_ranges_from_the_fermi_level": {"−1.5 to 0 eV": 0.69, "−0.3 to 0 eV": 0.48, "0 to 0.3 eV": 0.37, "0 to 1.5 eV": 0.47}, "shares_at_the_fermi_level_percent": {"Te 5p": 69, "Ru 4d": 17, "Rh 4d": 6, "Te 5s": 4, "the rest": 3}, "states_at_the_fermi_level_per_eV_per_atom_of_its_element": {"Rh 4d": 0.24, "Ru 4d": 0.63, "Te 5s": 0.025, "Te 5p": 0.43}}, "ground_state": {"method": "r²SCAN+rVV10", "program": "our DFT code", "energy_above_hull_meV_per_atom": 93, "magnetic_order": "none"}, "notes_on_the_results": {"notes": ["Within 1.5 eV of the Fermi level the density of states, per eV and atom and averaged over about 0.1 eV, is highest (0.90) at the lower end of that range. Within 1.5 eV of the Fermi level it is lowest (0.26) at +0.40 eV."]}, "run_times": {"this_property": ["Our DFT code, r²SCAN+rVV10 single point with density of states (8 atoms, 392 k-points, 2,184-point k-mesh for the density of states): 86 s on 16 vCPUs (AMD EPYC)."]}}